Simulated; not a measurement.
{"formula": "Y2Fe2C3", "space_group": "C2/m", "property": "electric field gradients and quadrupole couplings", "method": {"name": "r²SCAN", "program": "dft", "known_error": "In our tests on 74 crystals, none a known magnet or with a U, 83 quadrupole couplings lay typically 10% from the measured ones, but small ones can be far off, and in four salts with nearly degenerate d orbitals Fe's Mössbauer splittings were mostly 1.6 to 3 times too large."}, "notes": ["The gradients are for atoms at rest. Vzz is the tensor's principal value of largest size. A site's number counts its element's sites in the structure's order.", "The gradients are those of the magnetic state, whose order, uneven filling of the orbitals or slight distortion can give a site a gradient or an asymmetry that the structure's symmetry forbids. Where it makes a site's atoms differ, the largest is given.", "The remaining notes are on the crystal's structure and ground state.", "r²SCAN puts the magnetic metals Cr, Fe and Co too low in energy beside many of their compounds, so one that has been made can seem unstable, most of all where that element is among its competing phases.", "A non-collinear magnetic order, of which none was calculated, may be lower.", "r²SCAN can give a metal moments that are too large, or that the real one lacks, and can choose the wrong order."], "caution": "Some of these results are doubtful; see the notes after them.", "values": {"sites": {"Y": {"Vzz_1e21_V_per_m2": -7.44, "asymmetry": 0.94}, "Fe": {"Vzz_1e21_V_per_m2": 2.94, "asymmetry": 0.39}, "C1": {"Vzz_1e21_V_per_m2": -1.1, "asymmetry": 0.86, "Vzz_axis": "towards a neighbouring Fe"}, "C2": {"Vzz_1e21_V_per_m2": 1.35, "asymmetry": 0.32, "Vzz_axis": "at 76° to its shortest bond (to Fe)"}}}, "structure": {"cell": {"a": 10.184, "b": 3.45, "c": 5.452, "beta": 105.65}, "sites": [["Y", "4i", 0.3918, 0, 0.6898], ["Fe", "4i", 0.1562, 0, 0.891], ["C", "2a", 0, 0, 0], ["C", "4i", 0.292, 0, 0.2257]], "relaxed_in": "r²SCAN", "starting_structure": "a calculated one, made by putting other elements into a structure from the Materials Project or the Crystallography Open Database and relaxing it with the learned potential PET-OMat"}, "ground_state": {"method": "r²SCAN", "program": "dft", "energy_above_hull_meV_per_atom": 103, "magnetic_order": "antiferromagnetic"}, "notes_on_the_results": {"notes": ["By Löwdin's projections, C1's p orbital along the axis of Vzz holds 1.16 electrons, and the two across it 1.14 each on average; C2's p orbital along the axis of Vzz holds 1.09 electrons, and the two across it 1.18 each on average. These counts move charge from anions to cations, so they compare only between sites with like neighbours, and to about 0.03 electron. In our tests an imbalance of under 0.2 electron followed the gradient poorly.", "At Y and Fe, a coarser mesh of k-points may change the gradient by up to a quarter, or by 0.04 × 10²¹ V/m² where it is small.", "Where the asymmetry is near 1, Vzz's sign and axis say little.", "The remaining notes are on the crystal's structure and ground state.", "In its magnetic order, a distortion shifts atoms by up to 0.02 Å, which is averaged out in the structure that is given."]}, "run_times": {"this_property": ["r²SCAN single point with electric field gradients, 2 runs (28 atoms, spin-polarised): 58 s (140 k-points) and 75 s (280 k-points) on 16 vCPUs (AMD EPYC).", "r²SCAN single point (28 atoms, 256 k-points, spin-polarised): 92 s on 16 vCPUs (AMD EPYC).", "Together these used 60 vCPU-minutes."]}}